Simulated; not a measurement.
{"fragment": "IrF6", "formula": "IrF6", "covered_by": "CH3*, 12 in the cell, or 7.6 a nm²", "face": "IrSi(011)", "about": "Part of a network of reactions for the thermal atomic layer deposition of IrSi on itself. The slab was cut from the crystal at rev-vdW-DF2's lattice (a = 5.556, b = 3.295, c = 6.265 Å), and is 7.4 Å thick, with its lowest 50% of atoms held and Si outermost. In rev-vdW-DF2 it had the lowest surface energy, by only 1 to 3%, of 38 endings of 9 low-index faces that aren't polar, each in its smallest cell, at chemical potentials midway between those of the film's equilibria with its two neighbouring solids. In rev-vdW-DF2's tests of this slab with Cl, CO and an adatom, a finer k-mesh than the energies' moved an energy of adsorption by up to 0.03 eV (1.6%), and more held layers by 0.07 eV (4.1%), where the percentages are of those energies' mean size.", "method": "Plane-wave PAW DFT in our DFT code. rev-vdW-DF2 made the structures and vibrations, from starts that learned potentials proposed, and r²SCAN+rVV10, optB88-vdW and RPBE are single points on those structures. optB88-vdW is close kin to rev-vdW-DF2, so their agreement shows little. RPBE has no dispersion, so it binds large fragments too weakly, to the slab and to each other. A star marks what is adsorbed. Energies are electronic, with no zero-point energy unless they say so. PET-MAD ran with D3 dispersion. The slab is Ir48Si48, with its lowest 48 atoms held, in a cell of 1.57 nm² by 27.5 Å, with a dipole correction. Its k-mesh is 2×2 shifted for structures and 2×2 shifted for energies, which are extrapolated from a Gaussian smearing of 0.2 eV. Each energy had a search for lower electronic states. rev-vdW-DF2's also tested for a magnet, and the other methods have spin only where it found one. In a bond or a structure the slab's atoms are marked (s) and the layer's (l), and z is from the slab's highest atom under the layer alone. Atoms count as bonded within 1.22 times the sum of their covalent radii plus 0.1 Å, and hollows of different stacking aren't told apart. Wavenumbers are with the slab held still, so by the reduced mass the stretch of a bond to one of its atoms is too low, by up to about half where that atom is much the lighter. The layer is held still too, so the stretch of a heavy atom's bond to one of its light atoms can be several times too low. The layer's copies are spectators, and whatever the equation names is added to them. Every structure has that same count, which stay whole on the slab but are arranged anew, and its energy is taken against the layer alone, as its own search arranged it, which needn't be the lowest way. What is added can squeeze the spectators into the rest of a small cell, which can cost more than on a wide face at this coverage. Only a metal atom that is added, bare or in a complex, may bond to spectators, and not if one of its ligands is their like. Any other bond to one counts as another species, and so as another step. Whether such a layer would form, or last at a process's temperature, isn't tested here.", "the_layer_alone_in_rev-vdW-DF2": {"copies_by_their_bonds": {"C to 1 Si": 8, "C to 1 Ir": 4}}, "known_errors": ["Against 9 binding energies of H, O and small molecules on Ru, Rh and Ir, derived from measurements, the mean absolute error was 0.33 eV (29% of the mean size) in rev-vdW-DF2, 0.49 (43%) in r²SCAN+rVV10, 0.33 (29%) in optB88-vdW and 0.29 (25%) in RPBE. In rev-vdW-DF2, all of them were too strong. RPBE's error is mostly that of NH₃ and two alkanes, which it binds too weakly or not at all. In rev-vdW-DF2, 7 differences between them of over 0.2 eV (0.61 on average) were 25% off, and 100% had the right sign. So rev-vdW-DF2 missed our pass mark (0.2 eV and 25%, with differences under 50% off and 85% right in sign). Trends between faces are barely tested. No measured case had a halogen, a precursor or a large ligand, or was on Mo or a compound.", "In all 26 whole reactions that were checked against tabulated enthalpies (of metal halides, carbonyls and RuO₄), all four methods put the way from the gaseous precursor to the film too far uphill, by a mean 1.6 to 1.9 eV a molecule (47% to 57% of the mean size). Their spread doesn't show this error, and how it's shared among the steps is unknown.", "That check is of clean faces. Among spectators only two values were checked, water's binding among O on Ru and CO's barrier to burning among O on Rh (with 0.44 of a layer, against the measured 0.5), and the mean absolute error was 0.18 eV (20% of the mean size) in rev-vdW-DF2, 0.33 (37%) in r²SCAN+rVV10, 0.18 (21%) in optB88-vdW and 0.27 (30%) in RPBE. These are too few for a pass.", "A lower arrangement may exist. A fragment that is no step's reactant has seldom had such a start.", "Of 161 random states and tops on covered faces, a search twice as long from another seed found one lower by over 0.1 eV for 29 (18%), by 1.12 eV at most, and only a higher one for 25. It found one for 1 of the 2 that had none.", "In 14 random cases with no spin in the narrower cells, VASP's r²SCAN+rVV10 gave the saddles' heights over their two ends within 0.008 eV of this program's on average (1.0% of their mean size), and 0.04 eV at worst."], "search": "The learned potential PET-MAD relaxed 56 starts, and then 32 changes to the lowest. The starts brought the free molecule down onto the layer or into a hole in it, or took its poses from the clean face, so a lower form may lie behind a barrier. Another learned potential relaxed the lowest again. DFT relaxed 6 of the proposed structures.", "reaction": "IrF6(g) → IrF6*", "its_energy_eV": {"covered": {"rev-vdW-DF2": -2.94, "r²SCAN+rVV10": -3.4, "optB88-vdW": -3.15, "RPBE": -0.87, "range": "2.53 eV, 98% of their mean size (0.46 eV without RPBE)", "signs": "agree"}, "clean": {"rev-vdW-DF2": -4.36, "r²SCAN+rVV10": -4.87, "optB88-vdW": -4.59, "RPBE": -3.42}}, "rise_from_the_clean_face_eV": {"rev-vdW-DF2": 1.42, "r²SCAN+rVV10": 1.47, "optB88-vdW": 1.44, "RPBE": 2.56, "range": "1.14 eV, 66% of their mean size (0.05 eV without RPBE)", "signs": "agree"}, "in_rev-vdW-DF2": {"bonded": "F to 1 Si (×2)", "bonded_on_the_clean_face": "F to 1 Si (×2)", "bonds_to_the_slab_Å": {"F5–Si(s)": [1.71], "F7–Si(s)": [1.71]}, "own_bonds_Å": {"Ir1–F2": 1.9, "Ir1–F3": 1.99, "Ir1–F4": 1.92, "Ir1–F5": 2.23, "Ir1–F6": 1.9, "Ir1–F7": 2.17}, "bader_charge_e": -2.07, "bader_charges_e": {"Ir1": 1.83, "F2": -0.54, "F3": -0.64, "F4": -0.57, "F5": -0.81, "F6": -0.54, "F7": -0.81}, "work_function_eV": {"the_layer_alone": 4.38, "with_it": 5.71}, "moment_of_the_cell_μB": 0.63, "to_the_nearest_spectators_Å": ["F3–H(l) 2.05", "F3–H(l) 2.14", "F7–H(l) 2.24"], "structure_Å": "Ir1 0.00 0.00 2.67; F2 -1.37 -0.92 3.63; F3 -1.29 0.77 1.37; F4 1.36 -0.73 3.83; F5 0.04 -1.93 1.57; F6 -0.11 1.64 3.64; F7 1.45 1.16 1.56; Si(s) 0.09 -2.03 -0.14; Si(s) 1.43 1.30 -0.15; H(l) -2.50 -0.88 1.24; H(l) -3.27 0.95 2.15; H(l) 1.61 3.38 1.83"}, "doubts": ["Some of these results are doubtful; see the notes after them."], "notes_on_the_results": {"doubts": ["On PET-MAD 21 of 112 starts of IrF6* on the clean face broke up, so it may split as it lands. Its state is only the lowest that stayed whole."]}, "run_times": ["a search for a fragment's layers with the learned potential PET-MAD (176 atoms): 4,402 s on 16 vCPUs (AMD EPYC).", "anneals by molecular dynamics, and relaxations with a learned potential, and not DFT (144 atoms): 123 s on one shared H100.", "relaxations with a learned potential, and not DFT, 2 runs (144 to 151 atoms): 2 s each on one shared H100.", "rev-vdW-DF2 relaxation of a slab in our DFT code, 11 runs (144 to 151 atoms): 119 to 1,624 s each on 16 vCPUs (AMD EPYC, Intel Xeon).", "rev-vdW-DF2 single point on a slab in our DFT code, with a search for lower electronic states, 5 runs (144 to 151 atoms): 154 to 514 s each on 16 vCPUs (AMD EPYC, Intel Xeon).", "a search for a fragment's poses with the learned potential PET-MAD (103 atoms): 620 s on 16 vCPUs (AMD EPYC).", "a search for a fragment's poses among spectators with the learned potential PET-MAD (151 atoms): 580 s on 16 vCPUs (AMD EPYC).", "r²SCAN+rVV10 single point on a slab in our DFT code, with a search for lower electronic states, 2 runs (144 to 151 atoms): 162 to 759 s each on 16 vCPUs (AMD EPYC).", "optB88-vdW single point on a slab in our DFT code, with a search for lower electronic states, 2 runs (144 to 151 atoms): 110 to 563 s each on 16 vCPUs (Intel Xeon).", "RPBE single point on a slab in our DFT code, with a search for lower electronic states, 2 runs (144 to 151 atoms): 47 to 286 s each on 16 vCPUs (AMD EPYC).", "rev-vdW-DF2 force constants of an adsorbate by finite differences in our DFT code, 2 runs (151 atoms): 1,251 to 1,356 s each on 16 vCPUs (AMD EPYC, Intel Xeon)."]}